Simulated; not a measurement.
{"film": "amorphous SiOₓ with x = 1.75", "guest": "Fe", "method": "Plane-wave PAW DFT in our DFT code, at Γ, in fixed periodic cells with one added atom of the guest. Many starts were proposed by a learned potential, and r²SCAN found every structure here, with a cutoff of 330 eV, coarse grids and a held total spin. Energies are single points at those structures, with a free spin and the program's search for lower electronic states, in r²SCAN, r²SCAN+rVV10 and PBEsol at 570 eV, and in HSE06 and DD-PBE0 at 510 eV. (The cutoffs are smooth, and the program's warnings quote their upper ends, 10% higher.) Another method may prefer another site, spin or path than r²SCAN's. DD-PBE0 is PBE0 with 1/ε∞ of exact exchange, here 0.43. A full shell with a wide gap was tested for a magnetic state only in r²SCAN. There is no spin–orbit coupling, and no thermal or zero-point term. A cell's highest filled and lowest empty Kohn–Sham levels are given where they lie at the guest, shifted for its images, which can put them outside the gap.", "cells": "The film is modelled by 5 periodic cells, with no surface, which were chosen from 12 for a low energy and a wide gap. Each was built from chosen groups, with no dangling bond, by Wooten, Winer and Weaire's bond switching on our own rough springs, at a chosen 2.2 g/cm³, so its chemistry is assumed, and a deposited film has more defects. The learned potential PET-MAD-S 1.6 then relaxed each, with or without a brief anneal, and kept whichever of 30 or more local disturbances lowered it, and r²SCAN+rVV10 relaxed it to zero stress. This record uses 2 of them.", "check_against_measurements": "We found no measured energy of solution or charge level to check these against. Ten ions' bonds in silica, two silicate glasses and As₂Se₃ were a mean of 3.7% from those in X-ray absorption, and mostly too long, which missed our mark of 3%. The measured ions have compensating charges nearby, which these lack, and six are in a glass of another composition.", "known_errors": "Cells scatter by a median 0.14 eV, and in 10 trials another seed's first search moved the stablest energy by a mean of 0.15 eV (each about 6% of a typical one), and at worst by 0.65 eV. In cells four times as large, 9 energies at charge +1 moved by a mean of 0.02 eV (about 1%), 16 at +2 by 0.10 eV (2%), and 10 at higher charges by 0.25 eV (5%), and at worst by 0.53 eV. About a tenth of charged sites have a potential that is centred away from the guest, and can be further off. VASP's r²SCAN, at the same structures, differed from 21 energies of solution by a mean of 0.04 eV (1.5%). A search twice as hard found a site over 0.1 eV lower for 16 of 81 charges, and ended that much higher for 3. Real films have rarer and deeper sites, and other defects, than a few small cells do, and their density may differ.", "film_alone": {"atoms_in_a_cell": {"Si": 40, "O": 70}, "density_g_per_cm3": 2.28, "r²SCAN_permittivity_at_Γ_as_a_median_of_three_cells": {"static": 4.16, "optical": 2.35}, "gap_at_Γ_eV": {"r²SCAN": 4.88, "r²SCAN+rVV10": 4.83, "PBEsol": 4.38, "HSE06": 5.78, "DD-PBE0": 8.06}}, "definitions": "An energy of solution is that of moving one atom from its own crystal (ferromagnetic bcc Fe, relaxed in each semilocal method on a dense mesh), or from the vacuum, to the lowest site found in a cell. Any electrons go to or from the middle of that method's gap. A real contact sets another Fermi level, and each eV higher adds the charge × 1 eV, so a negative energy needn't mean that the metal dissolves. A charge is the whole cell's, and needn't be the guest's oxidation state. Its images are corrected by Kumagai and Oba's scheme. Charges from −1 to +3 were tried. A learned potential relaxed over 100 starts in a cell, in its voids and its bonds, and at each charge r²SCAN relaxed the lowest few and some others. The guest replaces no atom, so a slow reaction with the film could end lower. A charge has values only if r²SCAN leaves no loose electron, hole or spin in the film in at least half of the cells, though the film's own bonds may take up or give a pair of electrons. A level under 0 or over the gap lies in a band. Two of the film's atoms count as bonded up to 0.33 Å over their covalent radii's sum, unless both are Si, Ge, B or P and they share two or more N, O or C neighbours. A bond is listed as broken or made only if their distance also changes by over 0.5 Å, and a metal's contacts with metals, Si or Ge aren't listed.", "stablest_charge_at_mid-gap": {"r²SCAN": "0", "r²SCAN+rVV10": "0", "PBEsol": "0", "HSE06": "+1", "DD-PBE0": "+1"}, "its_mean_energy_of_solution_eV": {"from_its_crystal": {"r²SCAN": 3.34, "r²SCAN+rVV10": 3.32, "PBEsol": 3.65}, "from_the_free_atom": {"r²SCAN": -1.28, "r²SCAN+rVV10": -1.56, "PBEsol": -2.0, "HSE06": -0.68, "DD-PBE0": -0.51}}, "references'_moments_μB": {"the_free_atom": 4.0, "an_atom_of_its_crystal": {"r²SCAN": 2.6, "r²SCAN+rVV10": 2.6, "PBEsol": 2.1}}, "mean_charge_levels_over_the_valence_edge_eV": {"r²SCAN": {"+2/+1": 0.98, "+1/0": 2.37, "0/−1": 3.43}, "r²SCAN+rVV10": {"+2/+1": 0.98, "+1/0": 2.39, "0/−1": 3.38}, "PBEsol": {"+2/+1": 0.65, "+1/0": 1.75, "0/−1": 2.91}, "HSE06": {"+2/+1": 1.8, "+1/0": 3.19, "0/−1": 4.35}, "DD-PBE0": {"+2/+1": 3.42, "+1/0": 4.7, "0/−1": 6.02}}, "methods_agree_on": {"the_stablest_charge": false, "the_sign_from_its_crystal": true, "the_sign_from_the_free_atom": true}, "by_charge": {"−1": {"mean_from_its_crystal_eV": {"r²SCAN": 4.33, "r²SCAN+rVV10": 4.29, "PBEsol": 4.38}, "mean_from_the_free_atom_eV": {"r²SCAN": -0.3, "r²SCAN+rVV10": -0.6, "PBEsol": -1.28, "HSE06": 1.08, "DD-PBE0": 2.17}, "r²SCAN_lowest_sites": {"cell 1": {"charge_correction_in_that_eV": 0.34, "film's_bonds_changed": {"broken": {"Si–O": 1}}, "neighbours_Å": "O 1.85, O 2.10, Si 2.25, Si 2.42, O 2.58", "cell's_moment_μB": 3.0, "guest's_Hirshfeld_moment_μB": 2.94, "highest_filled_level": {"over_the_film's_valence_edge_eV": 3.21, "share_on_the_guest": 0.72}, "lowest_empty_level": {"over_the_film's_valence_edge_eV": 5.28, "share_on_the_guest": 0.81}, "atoms_within_3.6_Å_of_the_guest_xyz": "O 1.28 -1.20 0.59; O -0.01 1.17 -1.74; Si -2.11 -0.19 0.76; Si -1.38 1.82 -0.80; O -0.34 2.53 0.37; O 0.19 1.29 2.67; Si 1.44 -2.71 0.20; Si 0.07 2.72 1.90; O -3.15 -1.17 -0.11; O 0.77 -3.10 -1.27; O -3.03 1.16 1.23"}, "cell 2": {"from_its_crystal_eV": 4.29, "charge_correction_in_that_eV": 0.35, "film's_bonds_changed": {"broken": {"Si–Si": 2, "Si–O": 1}}, "neighbours_Å": "O 1.81, O 2.12, Si 2.17, Si 2.18, Si 2.19", "cell's_moment_μB": 1.0, "guest's_Hirshfeld_moment_μB": 1.24, "highest_filled_level": {"over_the_film's_valence_edge_eV": 2.61, "share_on_the_guest": 0.67}, "lowest_empty_level": {"over_the_film's_valence_edge_eV": 4.17, "share_on_the_guest": 0.35}, "atoms_within_3.6_Å_of_the_guest_xyz": "O -1.05 0.92 -1.16; O 0.55 -1.59 -1.29; Si 1.34 -1.69 0.24; Si 1.74 1.16 0.63; Si -0.91 -0.75 1.85; Si -1.87 2.21 -0.76; O -2.05 -1.82 1.24; O 2.83 1.03 -0.61; O 1.48 2.81 0.60; O -1.82 0.22 2.84; O -0.07 -1.59 2.99; O -2.93 -1.26 -1.24; Si -0.04 -2.17 -2.69; O 2.59 1.01 2.06; O -2.89 1.99 0.50"}}}, "0": {"mean_from_its_crystal_eV": {"r²SCAN": 3.34, "r²SCAN+rVV10": 3.32, "PBEsol": 3.65}, "mean_from_the_free_atom_eV": {"r²SCAN": -1.28, "r²SCAN+rVV10": -1.56, "PBEsol": -2.0, "HSE06": -0.38, "DD-PBE0": 0.17}, "r²SCAN_lowest_sites": {"cell 2": {"from_its_crystal_eV": 3.18, "film's_bonds_changed": "none", "neighbours_Å": "Si 2.11, O 2.19, Si 2.23, Si 2.24, O 2.38", "cell's_moment_μB": 2.0, "guest's_Hirshfeld_moment_μB": 1.97, "highest_filled_level": {"over_the_film's_valence_edge_eV": 1.76, "share_on_the_guest": 0.81}, "lowest_empty_level": {"over_the_film's_valence_edge_eV": 4.04, "share_on_the_guest": 0.78}, "atoms_within_3.6_Å_of_the_guest_xyz": "Si -0.56 -0.36 -2.00; O 0.24 1.45 1.63; Si -1.90 -1.16 0.21; Si 1.28 1.26 -1.34; O 2.18 0.95 0.07; Si 1.90 1.52 1.58; O -1.45 -2.36 1.21; Si -0.91 2.64 1.70; O -1.72 0.56 -2.72; O -3.13 -0.44 1.04; O 1.02 2.87 -1.36; O -2.67 -1.91 -1.03; O -0.18 -1.47 -3.14; O 2.22 0.97 -2.62; O -2.34 1.95 1.87; O -0.92 3.45 0.32"}}}, "+1": {"mean_from_its_crystal_eV": {"r²SCAN": 3.41, "r²SCAN+rVV10": 3.35, "PBEsol": 4.09}, "mean_from_the_free_atom_eV": {"r²SCAN": -1.21, "r²SCAN+rVV10": -1.54, "PBEsol": -1.57, "HSE06": -0.68, "DD-PBE0": -0.51}, "r²SCAN_lowest_sites": {"cell 1": {"charge_correction_in_that_eV": 0.4, "film's_bonds_changed": "none", "neighbours_Å": "O 2.01, O 2.13, O 2.23", "cell's_moment_μB": 3.0, "guest's_Hirshfeld_moment_μB": 3.0, "highest_filled_level": {"over_the_film's_valence_edge_eV": 1.51, "share_on_the_guest": 0.76}}, "cell 2": {"from_its_crystal_eV": 3.5, "charge_correction_in_that_eV": 0.39, "film's_bonds_changed": "none", "neighbours_Å": "O 2.05, O 2.09, O 2.10", "cell's_moment_μB": 3.0, "guest's_Hirshfeld_moment_μB": 2.89, "highest_filled_level": {"over_the_film's_valence_edge_eV": 1.89, "share_on_the_guest": 0.9}, "lowest_empty_level": {"over_the_film's_valence_edge_eV": 3.28, "share_on_the_guest": 0.55}, "atoms_within_3.6_Å_of_the_guest_xyz": "O -0.30 2.03 0.03; O -0.33 -1.34 -1.58; O -0.52 -1.05 1.74; Si 1.32 -1.48 -1.83; O -2.68 0.11 0.80; O 1.23 1.55 1.99; O 1.85 -2.27 -0.53; Si -2.19 -1.17 1.68; Si 0.86 2.73 0.95; O -2.04 1.59 -1.82; Si -1.68 2.64 -0.69; Si 2.33 0.56 -2.26; O 1.16 1.65 -2.62; Si 0.54 -1.71 2.86; Si -1.75 -2.00 -2.13"}}}, "+2": {"mean_from_its_crystal_eV": {"r²SCAN": 4.87, "r²SCAN+rVV10": 4.78, "PBEsol": 5.62}, "mean_from_the_free_atom_eV": {"r²SCAN": 0.25, "r²SCAN+rVV10": -0.1, "PBEsol": -0.03, "HSE06": 0.4, "DD-PBE0": 0.1}, "r²SCAN_lowest_sites": {"cell 1": {"charge_correction_in_that_eV": 1.55, "film's_bonds_changed": "none", "neighbours_Å": "O 2.06, O 2.07, O 2.11, O 2.13", "cell's_moment_μB": 4.0, "guest's_Hirshfeld_moment_μB": 3.68, "highest_filled_level": {"over_the_film's_valence_edge_eV": -1.71, "share_on_the_guest": 0.91}, "lowest_empty_level": {"over_the_film's_valence_edge_eV": -0.16, "share_on_the_guest": 0.86}}, "cell 2": {"from_its_crystal_eV": 4.81, "charge_correction_in_that_eV": 1.52, "film's_bonds_changed": "none", "neighbours_Å": "O 2.01, O 2.02, O 2.07, O 2.18, O 2.38", "cell's_moment_μB": 4.0, "guest's_Hirshfeld_moment_μB": 3.63, "lowest_empty_level": {"over_the_film's_valence_edge_eV": -0.09, "share_on_the_guest": 0.89}, "atoms_within_3.6_Å_of_the_guest_xyz": "O 0.32 -1.35 -1.46; O 0.32 1.98 0.25; O 0.07 -1.11 1.74; O -1.97 0.07 0.94; O -1.23 1.34 -1.53; Si -1.61 -1.28 1.86; Si -1.04 2.60 -0.52; Si 1.99 -1.58 -1.75; Si -1.11 -2.08 -2.01; Si 1.51 2.70 1.15; O 1.88 1.59 2.23; O -1.82 -2.74 -0.72; Si -2.61 1.49 1.58; O 1.81 1.56 -2.41; O 2.46 -2.32 -0.40; O -1.89 -0.85 -2.71; Si -1.63 0.72 -3.02; O -2.28 2.63 0.49"}}}}, "charges_with_no_value": {"+3": "In r²SCAN a hole lies in the film, or in a new bond between its anions, in most or all of the cells."}, "doubts": ["Some of these results are doubtful; see the notes after them."], "notes_on_the_results": {"doubts": ["At charge −1 in cell 2, the state in DD-PBE0 has a moment of about 3 μB, but the structure was found with 1.", "At charge −1, the cells' sites rank quite differently in PBEsol, HSE06 and DD-PBE0 than in r²SCAN, so the mean there is probably too high, and its levels unsure.", "At charge 0, the cells' sites rank quite differently in PBEsol, HSE06 and DD-PBE0 than in r²SCAN, so the mean there is probably too high, and its levels unsure."]}, "run_times": ["the guest's starting places, by geometry alone, 2 runs: 10 s each on 4 vCPUs (AMD EPYC 9755).", "relaxations with a learned potential, and not DFT, 20 runs (111 atoms): 4 to 20 s each on one shared H100.", "relaxations at each charge, in r²SCAN at the searches' cutoff, in our DFT code, 2 runs (111 atoms): 346 to 397 s each on one H100.", "single points in r²SCAN, then r²SCAN+rVV10, then PBEsol, with the search for lower states, in our DFT code, 10 runs (110 to 111 atoms): 52 to 627 s each on 8 vCPUs (AMD EPYC, AMD EPYC 9755).", "single points in HSE06, then DD-PBE0, with the search for lower states, in our DFT code, 2 runs (110 atoms): 16 to 18 s each on one H200.", "single points in HSE06, then DD-PBE0, with the search for lower states, in our DFT code, 8 runs (111 atoms): 33 to 75 s each on one H100.", "relaxations of the film with the guest taken out, in r²SCAN at the searches' cutoff, in our DFT code, 2 runs (110 atoms): 320 to 415 s each on 4 vCPUs (AMD EPYC 9755).", "the free atom in r²SCAN, in our DFT code (1 atoms): 56 s on 8 vCPUs (AMD EPYC).", "the free atom in r²SCAN+rVV10, in our DFT code (1 atoms): 90 s on 8 vCPUs (AMD EPYC).", "the free atom in PBEsol, in our DFT code (1 atoms): 75 s on 8 vCPUs (AMD EPYC).", "the free atom in HSE06, in our DFT code (1 atoms): 60 s on 8 vCPUs (AMD EPYC).", "the free atom in DD-PBE0, in our DFT code (1 atoms): 295 s on 8 vCPUs (AMD EPYC 9755).", "the guest's own crystal, relaxed in r²SCAN, in our DFT code (1 atoms): 8 s on 8 vCPUs (AMD EPYC).", "the guest's own crystal, relaxed in r²SCAN+rVV10, in our DFT code (1 atoms): 10 s on 8 vCPUs (AMD EPYC).", "the guest's own crystal, relaxed in PBEsol, in our DFT code (1 atoms): 7 s on 8 vCPUs (AMD EPYC)."]}